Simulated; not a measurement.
{"formula": "Sr16Ru15O48", "space_group": "P-1", "property": "magnetic moments under pressure", "method": {"name": "r²SCAN, from cells of slightly less and more volume with the shape and atoms relaxed, at 0 K", "program": "dft", "known_error": "In our tests of r²SCAN on three strongly magnetic metals, the net moment's fall with pressure was within 12% of the measured one in two of them, but three times too small in YFe₂, and in 29 crystals whose d ln m/d ln V was 1 or more, another meta-GGA found no magnetic order in half, and typically differed by a factor of two in the rest."}, "notes": ["The remaining notes are on the crystal's structure and ground state.", "Without a U, r²SCAN can turn an insulating oxide or halide with moments into a metal.", "r²SCAN can give a metal moments that are too large, or that the real one lacks, and can choose the wrong order."], "caution": "The crystal's structure or ground state is in some doubt; see the notes after the results.", "structure": {"cell": {"a": 7.85, "b": 7.846, "c": 15.747, "alpha": 89.88, "beta": 90.1, "gamma": 89.65}, "sites": [["Sr", "2i", 0.2609, 0.2411, 0.1261], ["Sr", "2i", 0.2389, 0.7639, 0.8729], ["Sr", "2i", 0.2353, 0.2611, 0.8744], ["Sr", "2i", 0.2589, 0.7389, 0.125], ["Sr", "2i", 0.2687, 0.7291, 0.6157], ["Sr", "2i", 0.2593, 0.74, 0.3845], ["Sr", "2i", 0.2712, 0.264, 0.616], ["Sr", "2i", 0.2625, 0.2676, 0.3842], ["Ru", "1a", 0, 0, 0], ["Ru", "1b", 0, 0, 0.5], ["Ru", "1c", 0, 0.5, 0], ["Ru", "1d", 0.5, 0, 0], ["Ru", "1e", 0.5, 0.5, 0], ["Ru", "1f", 0.5, 0, 0.5], ["Ru", "1g", 0, 0.5, 0.5], ["Ru", "2i", -0.0003, 0.0028, 0.7459], ["Ru", "2i", -0.0002, 0.4975, 0.2517], ["Ru", "2i", 0.4999, 0.5008, 0.7503], ["Ru", "2i", 0.5003, 0.998, 0.2505], ["O", "2i", -0.0211, 0.4711, 0.1256], ["O", "2i", -0.0135, 0.4598, 0.6268], ["O", "2i", 0.0254, 0.0287, 0.1258], ["O", "2i", 0.0306, 0.0449, 0.6235], ["O", "2i", 0.0059, 0.7546, 0.5224], ["O", "2i", 0.0301, 0.7496, 0.0135], ["O", "2i", 0.0356, 0.7513, 0.7331], ["O", "2i", 0.0313, 0.7483, 0.2331], ["O", "2i", 0.238, 0.495, 0.504], ["O", "2i", 0.2485, 0.0046, 0.4817], ["O", "2i", 0.2496, 0.0299, 0.9862], ["O", "2i", 0.2489, 0.0339, 0.2663], ["O", "2i", 0.2508, 0.4689, 0.012], ["O", "2i", 0.2493, 0.4653, 0.2394], ["O", "2i", 0.2494, 0.0313, 0.7658], ["O", "2i", 0.2495, 0.4657, 0.7427], ["O", "2i", 0.4644, 0.7511, 0.2597], ["O", "2i", 0.4688, 0.7494, 0.9862], ["O", "2i", 0.4686, 0.7509, 0.7622], ["O", "2i", 0.4968, 0.7605, 0.4952], ["O", "2i", 0.4646, 0.9838, 0.626], ["O", "2i", 0.4696, 0.9793, 0.1255], ["O", "2i", 0.5114, 0.5118, 0.6342], ["O", "2i", 0.5204, 0.5274, 0.1229]], "relaxed_in": "r²SCAN", "starting_structure": "a calculated one from the Materials Project"}, "values": {"log_moment_slope_with_log_volume": 0.2, "hydrostatic_bulk_modulus_GPa": 169}, "ground_state": {"method": "r²SCAN", "program": "dft", "energy_above_hull_meV_per_atom": 12, "magnetic_order": "ferrimagnetic", "kind_of_order_is_decided_in_this_method": false}, "notes_on_the_results": {"notes": ["With 2% less and more volume (steps of 0.02 in ln V), and the shape and atoms relaxed, in the same magnetic order, the pressure changes by +3.56 and −3.22 GPa, which is a bulk modulus of 169 GPa. Each 1% of volume changes a by 0.34%, b by 0.34% and c by 0.32%, and the angles too.", "The integral of the spin density's size, which is 0.43 μB per atom, changes by −0.41% when squeezed and by +0.41% when stretched, so d ln m/d ln V is 0.20. The net moment doesn't change.", "The remaining notes are on the crystal's structure and ground state.", "The crystal's relaxation moved far from the starting structure.", "The magnetic order is undecided, since the lowest states are too close to rank with confidence.", "The ground state leaves out spin–orbit coupling, which is strong on Ru, and can change or remove the moments, and with them the order and any gap."]}, "run_times": {"this_property": ["r²SCAN relaxation in a fixed cell, 11 runs (79 atoms, 100 k-points, spin-polarised): from 7.3 min to 30 min (both of those: 5 steps) on 16 vCPUs, summing to 3.3 h."]}}